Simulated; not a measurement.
{"material": "ZrO2 with Y on 12.5% of the cation sites and Ta on 12.5% of the cation sites, stress-free", "series": ["Fluorite oxides with 4 Y on cation sites and 4 Ta on cation sites, in a cell of 32 formula units, stress-free: the host changes", "ZrO2 with 4 X on cation sites and 4 Ta on cation sites, in a cell of 32 formula units, stress-free: the element X changes", "ZrO2 with n Y on cation sites and n Ta on cation sites, in a cell of 32 formula units, stress-free: the number n changes"], "method": "Plane-wave PAW DFT in our DFT code, with static nuclei, in a neutral periodic cell of 32 formula units, Zr24Y4Ta4O64. Structures were searched with the learned potential PET-MAD, which also proposed the steps, and relaxed on r²SCAN+rVV10's forces at the k-point (¼, ¼, ¼). Values in r²SCAN, PBEsol and LDA are each relaxed again in that functional, on its own lattice, and HSE06's are single points on the r²SCAN+rVV10 structures. Energies, gaps and charges are taken on four k-points that include Γ, after a search for lower electronic states, which also tries spin in the main method, and in the others if the gap is narrow. A gap is between the last filled and the first empty level there, a defect's included. The smooth cutoff is centred at 570 eV, or 510 eV in HSE06. The cell's edges are free and its angles held, but for the monoclinic phase's own. The polar phase's long axis is a, its polar and spacer layers alternate along b, and its polar axis is c. Space groups are those of the pure oxides. Each phase was tested for a plateau by relaxing its atoms further, towards 0.001 eV/Å, and then its cell if they moved, and any fall of over 0.5 meV per formula unit was kept. The cations are in one fixed quasi-random arrangement. Coordinations are Hoppe's effective ones, with their weighted bond lengths. The search for the tetragonal phase leans against forms in which Hf and Zr lose their eighth bond, and of two searches for a sevenfold phase, one that keeps it whole is preferred to one that half collapses. Two cells' levels are lined up by the mean electrostatic potential at their O atoms. There is no vibrational, surface or interface energy.", "known_errors": ["The checks against measurements give mean differences, for r²SCAN+rVV10 unless another method is named. Our marks were set beforehand. A value's is in brackets, and changes between compositions or stresses have to be within 50% of their size, with 80% going the right way.", "The polar phase's lattice constants, against measured ones of HfO2 with Ce, Y or Zr and of ZrO2: 0.6% off on 16 values (mark 1%). This met our marks.", "The HSE06 gap, against a film of Hf0.5Zr0.5O2: 6% too high on 1 value (mark 10%). This met our marks.", "The tetragonal phase's energy over the monoclinic's at 0 K, against the heats of that change in hot HfO2 and ZrO2: 28% too high on 2 values (mark 30%); the change is 98% off. This missed our marks.", "Whether the dopants with which one lab found a high remanent polarisation (Y, La, Sr, Ba, Nd, Sm and Er) favour polar over monoclinic HfO2, at 6.25%, more than those with a low one (Al, Ga, In, Mg, Co and Ni): 42 of 42 pairs go the right way. This met our marks. The order within either group wasn't tested.", "Which way HfO2's phases move with more Y, Sr, Ba, Mg or Ce, against experiment: 5 of 6 go the right way. This met our marks. The wrong one is Mg's.", "Other dopants weren't checked, nor the effects of vacancies or strain.", "VASP's r²SCAN+rVV10 differs by 6% on 23 energies (of 36 meV per formula unit on average).", "In undoped crystals, on 33 energies (of 47 meV per formula unit on average), the differences from the RPA are 6% for r²SCAN+rVV10, 33% for r²SCAN, 13% for PBEsol, 35% for LDA and 50% for HSE06.", "A doped cell's stress-free phases are searched twice, the second time harder. So a lower form may remain.", "Another quasi-random arrangement of the dopants changed 84 energies between phases by 24% on average, and 28 meV per formula unit at most."], "energy_over_the_polar_phase_meV_per_formula_unit": {"monoclinic (P2₁/c)": {"r²SCAN+rVV10": -17.7, "r²SCAN": -32.5, "PBEsol": -36.7, "LDA": -24.1, "HSE06": -42.6, "methods_agree_on_the_sign": "yes"}, "antipolar orthorhombic (Pbca)": {"r²SCAN+rVV10": -12.3, "r²SCAN": -7.7, "PBEsol": -9.8, "LDA": -12.3, "HSE06": -5.1, "methods_agree_on_the_sign": "yes"}, "tetragonal (P4₂/nmc)": {"r²SCAN+rVV10": -11.7, "r²SCAN": -9.7, "PBEsol": -7.9, "LDA": -19.0, "HSE06": -7.0, "methods_agree_on_the_sign": "yes"}}, "lowest_of_these": {"r²SCAN+rVV10": "monoclinic", "r²SCAN": "monoclinic", "PBEsol": "monoclinic", "LDA": "monoclinic", "HSE06": "monoclinic"}, "r²SCAN+rVV10_over_the_polar_phase_in_two_other_quasi_random_arrangements_searched_once_meV_per_formula_unit": [{"monoclinic": -31.4, "antipolar": -12.3, "tetragonal": 7.0}, {"monoclinic": -28.7, "antipolar": -12.5, "tetragonal": 0.6}], "changes": {"from": "ZrO2, stress-free", "the monoclinic (P2₁/c) phase's energy over the polar phase's, in meV per formula unit": {"r²SCAN+rVV10": 16.5, "r²SCAN": 17.9, "PBEsol": 16.0, "LDA": 15.4, "HSE06": 20.1, "methods_agree_on_the_sign": "yes"}, "the antipolar orthorhombic (Pbca) phase's energy over the polar phase's, in meV per formula unit": {"r²SCAN+rVV10": 1.5, "r²SCAN": 2.3, "PBEsol": 1.4, "LDA": 0.9, "HSE06": 2.3, "methods_agree_on_the_sign": "too close to tell"}, "the tetragonal (P4₂/nmc) phase's energy over the polar phase's, in meV per formula unit": {"r²SCAN+rVV10": -38.5, "r²SCAN": -40.1, "PBEsol": -33.9, "LDA": -29.1, "HSE06": -38.7, "methods_agree_on_the_sign": "yes"}, "the polar phase's gap, in eV": {"r²SCAN+rVV10": -0.32, "r²SCAN": -0.3, "PBEsol": -0.3, "LDA": -0.34, "HSE06": -0.33, "methods_agree_on_the_sign": "yes"}, "the polar phase's last filled and first empty levels, in eV": {"HSE06": [0.04, -0.28]}}, "phases": {"polar orthorhombic (Pca2₁)": {"search": "PET-MAD relaxed 51 starts, of which 50 kept this phase, and r²SCAN+rVV10 refined 2.", "r²SCAN+rVV10": {"a_b_c_A": [5.277, 5.075, 5.099], "volume_per_cation_site_A3": 34.14, "by_element": {"Y": {"coordination": 6.7, "bond_A": 2.26, "bader_charge_e": 2.25}, "Zr": {"coordination": 6.7, "bond_A": 2.147, "bader_charge_e": 2.69}, "Ta": {"coordination": 6.4, "bond_A": 2.037, "bader_charge_e": 3.03}, "O": {"coordination": 3.3, "bond_A": 2.137, "bader_charge_e": -1.34}}, "mean_anion_shifts_from_fluorite_A": {"tetragonal_along_a": 0.356, "polar_along_c": 0.283, "antipolar_along_c": 0.277}, "rms_shift_from_the_pure_phase_A": 0.1}, "r²SCAN": {"a_b_c_A": [5.297, 5.086, 5.115]}, "PBEsol": {"a_b_c_A": [5.264, 5.065, 5.089]}, "LDA": {"a_b_c_A": [5.218, 5.029, 5.047]}, "gap_eV": {"r²SCAN+rVV10": 4.08, "r²SCAN": 4.1, "PBEsol": 3.57, "LDA": 3.56, "HSE06": 5.19}}, "monoclinic (P2₁/c)": {"search": "PET-MAD relaxed 51 starts, of which 51 kept this phase, and r²SCAN+rVV10 refined 2.", "r²SCAN+rVV10": {"a_b_c_A": [5.28, 5.132, 5.249], "angles_deg": [90.0, 90.0, 98.9], "volume_per_cation_site_A3": 35.13, "by_element": {"Y": {"coordination": 6.7, "bond_A": 2.25, "bader_charge_e": 2.23}, "Zr": {"coordination": 6.7, "bond_A": 2.143, "bader_charge_e": 2.68}, "Ta": {"coordination": 6.5, "bond_A": 2.044, "bader_charge_e": 3.03}, "O": {"coordination": 3.3, "bond_A": 2.137, "bader_charge_e": -1.33}}}, "r²SCAN": {"a_b_c_A": [5.335, 5.161, 5.239], "angles_deg": [90.0, 90.0, 99.2]}, "PBEsol": {"a_b_c_A": [5.298, 5.137, 5.226], "angles_deg": [90.0, 90.0, 99.4]}, "LDA": {"a_b_c_A": [5.234, 5.091, 5.198], "angles_deg": [90.0, 90.0, 99.3]}, "gap_eV": {"r²SCAN+rVV10": 3.9, "r²SCAN": 3.86, "PBEsol": 3.35, "LDA": 3.37, "HSE06": 4.98}, "last_filled_and_first_empty_levels'_shifts_from_the_polar_phase_eV": {"HSE06": [-0.03, -0.24]}}, "antipolar orthorhombic (Pbca)": {"search": "PET-MAD relaxed 51 starts, of which 51 kept this phase, and r²SCAN+rVV10 refined 2.", "r²SCAN+rVV10": {"a_b_c_A": [5.261, 5.046, 5.099], "volume_per_cation_site_A3": 33.84, "by_element": {"Y": {"coordination": 6.8, "bond_A": 2.261, "bader_charge_e": 2.25}, "Zr": {"coordination": 6.8, "bond_A": 2.15, "bader_charge_e": 2.69}, "Ta": {"coordination": 6.7, "bond_A": 2.048, "bader_charge_e": 3.03}, "O": {"coordination": 3.3, "bond_A": 2.14, "bader_charge_e": -1.34}}}, "r²SCAN": {"a_b_c_A": [5.271, 5.059, 5.114]}, "PBEsol": {"a_b_c_A": [5.251, 5.036, 5.088]}, "LDA": {"a_b_c_A": [5.213, 4.999, 5.046]}, "gap_eV": {"r²SCAN+rVV10": 3.95, "r²SCAN": 3.95, "PBEsol": 3.46, "LDA": 3.45, "HSE06": 5.07}, "last_filled_and_first_empty_levels'_shifts_from_the_polar_phase_eV": {"HSE06": [-0.06, -0.18]}}, "tetragonal (P4₂/nmc)": {"search": "PET-MAD relaxed 51 starts, of which 51 kept this phase, and r²SCAN+rVV10 refined 2.", "r²SCAN+rVV10": {"a_b_c_A": [5.123, 5.193, 5.107], "volume_per_cation_site_A3": 33.97, "by_element": {"Y": {"coordination": 7.8, "bond_A": 2.314, "bader_charge_e": 2.27}, "Zr": {"coordination": 6.8, "bond_A": 2.157, "bader_charge_e": 2.7}, "Ta": {"coordination": 4.8, "bond_A": 1.948, "bader_charge_e": 3.0}, "O": {"coordination": 3.2, "bond_A": 2.138, "bader_charge_e": -1.34}}, "rms_shift_from_the_pure_phase_A": 0.2, "share_of_Hf_and_Zr_with_eight_bonds_of_those_that_vacancies_allow": 0.96}, "r²SCAN": {"a_b_c_A": [5.132, 5.219, 5.118]}, "PBEsol": {"a_b_c_A": [5.111, 5.174, 5.096]}, "LDA": {"a_b_c_A": [5.073, 5.113, 5.057]}, "gap_eV": {"r²SCAN+rVV10": 4.27, "r²SCAN": 4.29, "PBEsol": 3.75, "LDA": 3.72, "HSE06": 5.4}, "last_filled_and_first_empty_levels'_shifts_from_the_polar_phase_eV": {"HSE06": [-0.12, 0.08]}}, "non-polar orthorhombic (Pbcn)": {"search": "PET-MAD relaxed 51 starts, of which 44 kept this phase, and r²SCAN+rVV10 refined 3.", "not_found": "In r²SCAN+rVV10 it relaxed to a structure nearer to the tetragonal phase. It ended 0.20 Å rms from the pure tetragonal phase, with 0 atoms over 0.7 Å from its sites, and 10% of the way to the polar phase. That end lies at -11.7 meV per formula unit from the polar phase."}}, "r²SCAN+rVV10_structure_of_the_polar_phase": {"cell_A": [[10.555, 0.0, 0.0], [0.0, 10.149, 0.0], [0.0, 0.0, 10.199]], "fractional_positions": {"Y": "0.0119 0.0070 0.0030; 0.4883 0.2424 0.2533; 0.5154 0.5048 0.5017; 0.7622 0.7457 0.9974", "Zr": "0.0177 0.0066 0.5013; 0.9879 0.2427 0.2531; 0.9886 0.2413 0.7521; 0.0132 0.5075 0.0008; 0.0152 0.5059 0.5000; 0.9839 0.7418 0.2520; 0.9828 0.7416 0.7482; 0.2366 0.0091 0.2475; 0.2351 0.0093 0.7506; 0.2644 0.2392 0.9981; 0.2679 0.2378 0.4993; 0.2332 0.5082 0.7543; 0.2653 0.7437 0.0004; 0.2641 0.7416 0.5013; 0.5169 0.0138 0.9984; 0.5153 0.0057 0.4972; 0.4835 0.2407 0.7481; 0.5143 0.5080 0.9997; 0.4863 0.7416 0.2496; 0.7366 0.0102 0.2493; 0.7369 0.0095 0.7513; 0.7642 0.2446 0.9997; 0.7661 0.2378 0.4975; 0.7658 0.7400 0.4977", "Ta": "0.2322 0.5095 0.2498; 0.4810 0.7429 0.7514; 0.7329 0.5114 0.2459; 0.7343 0.5081 0.7498", "O": "0.1356 0.1528 0.1309; 0.1180 0.1413 0.3764; 0.1344 0.1418 0.6255; 0.1239 0.1501 0.8716; 0.0685 0.4168 0.1885; 0.1868 0.4094 0.4190; 0.0680 0.4078 0.6775; 0.1826 0.4113 0.9321; 0.1405 0.6384 0.1293; 0.1150 0.6394 0.3749; 0.1361 0.6398 0.6249; 0.1134 0.6423 0.8773; 0.0764 0.9029 0.1891; 0.1860 0.9074 0.4340; 0.0707 0.9073 0.6781; 0.1937 0.9085 0.9270; 0.3772 0.1055 0.1209; 0.3664 0.0928 0.3786; 0.3844 0.1016 0.6267; 0.3700 0.1069 0.8733; 0.3113 0.3584 0.1805; 0.4324 0.3229 0.4470; 0.3172 0.3426 0.6831; 0.4331 0.3415 0.9332; 0.3831 0.6036 0.1278; 0.3550 0.6034 0.3700; 0.3887 0.6164 0.6353; 0.3643 0.6102 0.8764; 0.3234 0.8414 0.1755; 0.4364 0.8317 0.4317; 0.3213 0.8379 0.6855; 0.4410 0.8362 0.9199; 0.6378 0.1394 0.1209; 0.6247 0.1362 0.3799; 0.6339 0.1386 0.6264; 0.6145 0.1552 0.8754; 0.5801 0.4163 0.1729; 0.6910 0.4028 0.4095; 0.5772 0.4087 0.6941; 0.6899 0.4186 0.9247; 0.6336 0.6389 0.1303; 0.6245 0.6434 0.3699; 0.6422 0.6419 0.6339; 0.6057 0.6408 0.8661; 0.5708 0.9056 0.1746; 0.6826 0.9053 0.4295; 0.5639 0.8943 0.6798; 0.6800 0.9250 0.9228; 0.8794 0.1205 0.1319; 0.8700 0.1033 0.3779; 0.8869 0.1125 0.6258; 0.8604 0.1159 0.8715; 0.8195 0.3562 0.1822; 0.9372 0.3356 0.4360; 0.8152 0.3525 0.6826; 0.9382 0.3375 0.9358; 0.8821 0.6027 0.1292; 0.8630 0.5984 0.3717; 0.8805 0.6018 0.6232; 0.8639 0.5907 0.8654; 0.8275 0.8488 0.1850; 0.9367 0.8328 0.4346; 0.8174 0.8441 0.6744; 0.9355 0.8323 0.9155"}}, "run_times": ["one phase's search with PET-MAD, and its r²SCAN+rVV10 relaxations in our DFT code, 20 runs (96 atoms): 149 to 897 s each on 8 vCPUs (AMD EPYC).", "tighter r²SCAN+rVV10 relaxations of the phases in our DFT code, 12 runs (96 atoms): 45 to 153 s each on 8 vCPUs (AMD EPYC, Intel Xeon).", "r²SCAN+rVV10 single points in our DFT code, with a search for lower electronic states and Bader charges (96 atoms): 1,059 s on 16 vCPUs (AMD EPYC).", "the phases, bands and saddle relaxed again in r²SCAN, in our DFT code, with steps from PET-MAD (96 atoms): 2,018 s on 8 vCPUs (AMD EPYC).", "tighter r²SCAN relaxations of the phases in our DFT code (96 atoms): 336 s on 8 vCPUs (AMD EPYC).", "r²SCAN single points in our DFT code, with a search for lower electronic states (96 atoms): 381 s on 16 vCPUs (AMD EPYC).", "the phases, bands and saddle relaxed again in PBEsol, in our DFT code, with steps from PET-MAD (96 atoms): 2,241 s on 8 vCPUs (AMD EPYC).", "tighter PBEsol relaxations of the phases in our DFT code (96 atoms): 123 s on 8 vCPUs (AMD EPYC).", "PBEsol single points in our DFT code, with a search for lower electronic states (96 atoms): 155 s on 16 vCPUs (Intel Xeon).", "the phases, bands and saddle relaxed again in LDA, in our DFT code, with steps from PET-MAD (96 atoms): 3,178 s on 8 vCPUs (AMD EPYC).", "tighter LDA relaxations of the phases in our DFT code (96 atoms): 1,302 s on 8 vCPUs (Intel Xeon).", "LDA single points in our DFT code, with a search for lower electronic states (96 atoms): 89 s on 16 vCPUs (AMD EPYC).", "HSE06 single points in our DFT code, with a search for lower electronic states (96 atoms): 77 s on one H200.", "r²SCAN+rVV10 single points in our DFT code, with a search for lower electronic states, 3 runs (96 atoms): 79 to 130 s each on 16 vCPUs (AMD EPYC).", "HSE06 single points in our DFT code, with a search for lower electronic states (96 atoms): 68 s on one H100."]}